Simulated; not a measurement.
{"formula": "Y3Zr3CuTe2", "space_group": "P-62m", "property": "relaxed structure and formation energy", "method": {"name": "r²SCAN", "program": "dft", "known_error": "On compounds other than oxides and halides in our tests, it missed measured formation enthalpies by 0.06 eV per atom and volumes by 1.6% on average. Its competing phases and elements may have used any of our builds. Put on one zero, their energies agreed within 0.13 meV per atom in nine of ten, but about one magnetic run in fifty ended in another state."}, "notes": ["A learned potential took the relaxation's first steps, and DFT finished it. No distortion of lower symmetry was looked for, except any that an order of spins or orbitals brings, so the crystal may be unstable against one.", "The values with spin–orbit coupling rest on a further run, with no atom moved and the spins started along c. All the others leave it out.", "The hull is built from a list of measured and predicted phases of these elements, in the same method. Most of those were relaxed by a learned potential and then loosely by DFT, which in a few left the potential's cell as it was.", "In our tests the cohesive energies of 22 transition metals missed by 0.4 eV per atom on average, and a compound carries its elements' errors in proportion.", "The states at the Fermi level are averaged over about 0.1 eV.", "Our list of phases has no other structure of this formula, so none was compared."], "caution": "Some of these results are doubtful; see the notes after them.", "values": {"formation_energy_eV_per_atom": -0.697, "energy_above_hull_meV_per_atom": 66, "cohesive_energy_eV_per_atom": 4.9, "band_gap_eV": 0.0, "states_at_fermi_level_per_eV_per_atom": 0.76, "unenhanced_sommerfeld_coefficient_mJ_per_K2_per_mol_of_atoms": 1.79, "density_g_per_cm3": 6.48, "volume_Å3_per_atom": 24.46, "magnetic_order": "ferromagnetic", "kind_of_order_is_decided_in_this_method": false, "net_moment_μB_per_formula_unit": 0.74, "formation_energy_with_spin_orbit_eV_per_atom": -0.693, "band_gap_with_spin_orbit_eV": 0.0, "dimensions_of_bonding": 3, "is_polar": false, "nearest_neighbours_Å": {"Zr–Cu": 2.71, "Zr–Te": 3.15, "Y–Te": 3.16}, "neighbours": {"Y": "4 Te at 3.16 Å, 1 Cu at 3.16 Å and 6 Zr (4 at 3.41 and 2 at 3.59 Å)", "Zr": "2 Cu at 2.71 Å (96° apart), 2 Zr at 3.13 Å, 2 Te at 3.15 Å and 6 Y (4 at 3.41 and 2 at 3.59 Å)", "Cu": "6 Zr at 2.71 Å and 3 Y at 3.16 Å", "Te": "3 Zr at 3.15 Å and 6 Y at 3.16 Å"}, "lowest_mixture_of_other_formulas": [{"formula": "Y6CuTe5", "space_group": "C2/m", "share_of_atoms": 0.533, "formation_energy_eV_per_atom": -1.371, "structure_is_from": "Alexandria"}, {"formula": "Zr", "share_of_atoms": 0.333}, {"formula": "YCu", "space_group": "Pnma", "share_of_atoms": 0.133, "formation_energy_eV_per_atom": -0.242, "structure_is_from": "the Materials Project"}], "energy_above_that_mixture_meV_per_atom": 66}, "structure": {"cell": {"a": 7.935, "c": 4.037}, "sites": [["Y", "3f", 0.3983, 0, 0], ["Zr", "3g", 0.7725, 0, 0.5], ["Cu", "1a", 0, 0, 0], ["Te", "2d", "1/3", "2/3", 0.5]], "relaxed_in": "r²SCAN", "before_relaxation": {"source": "a calculated one from the Open Quantum Materials Database", "space_group": "P-62m", "cell": {"a": 7.935, "c": 4.028}, "sites": [["Y", "3f", 0.3992, 0, 0], ["Zr", "3g", 0.7699, 0, 0.5], ["Cu", "1a", 0, 0, 0], ["Te", "2d", "1/3", "2/3", 0.5]]}}, "notes_on_the_results": {"notes": ["Through its 4 Te, Y shares edges with 6 Y, and corners with 8 Y (Y–Te–Y 135°). That count leaves out Zr and Cu.", "The formation energy is relative to hcp Y (ferromagnetic in r²SCAN, unlike the real metal; the moments lower that metal by about 40 meV per Y atom), ω-Zr (lower in r²SCAN than its usual form), fcc Cu and trigonal Te.", "The magnetic order is undecided, since the lowest states are too close to rank with confidence. DFT often gives a metal weak moments that the real one lacks, so this one's may not be real.", "Its states at the Fermi level have no value with spin–orbit coupling, since the ground state and the further runs with it and without it don't all have the same net moment, which may or may not be the coupling's doing."]}, "run_times": {"relaxation_and_ground_state": ["The learned potential PET-MAD, first guess at the structure, which DFT may not use (9 atoms): 10 s on 4 vCPUs (AMD EPYC).", "r²SCAN single point, 8 runs (9 atoms): from 14 s (250 k-points, light settings) to 56 s (250 k-points, spin-polarised, light settings) on 4 vCPUs (AMD EPYC), summing to 4.2 min.", "r²SCAN single point, 3 runs (spin-polarised): from 19 s (9 atoms, 588 k-points) to 42 s (18 atoms, 180 k-points, light settings) on 16 vCPUs (AMD EPYC), summing to 1.7 min.", "r²SCAN relaxation (9 atoms, 250 k-points, 6 steps): 34 s on 4 vCPUs (AMD EPYC).", "r²SCAN single point with band energies (9 atoms, 588 k-points, bands at 120 k-points, spin-polarised): 39 s on 16 vCPUs (AMD EPYC).", "r²SCAN single point with density of states (9 atoms, 112 k-points, 896-point k-mesh for the density of states, spin-polarised): 17 s on 16 vCPUs (AMD EPYC).", "r²SCAN+SOC single point with density of states (9 atoms, 112 k-points, 896-point k-mesh for the density of states): 39 s on 16 vCPUs (AMD EPYC).", "Together these used 72 vCPU-minutes."]}}